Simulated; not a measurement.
{"formula": "Ta6Mo", "space_group": "R-3m", "property": "electric field gradients and quadrupole couplings", "method": {"name": "r²SCAN", "program": "dft", "known_error": "In our tests on 74 crystals, 83 quadrupole couplings of various elements lay typically 10% from the measured ones, and within 25% four times in five, though small ones can be far off."}, "notes": ["Spin–orbit coupling is left out, which can move the gradients at and beside Ta. In our tests it moved some heavy elements' by next to nothing, and Bi's in Bi₂Se₃ by over half."], "caution": "Some of these results are doubtful; see the notes after them.", "values": {"sites": null}, "structure": {"cell": {"a": 4.656, "c": 19.739}, "sites": [["Ta", "6c", 0, 0, 0.1408], ["Ta", "6c", 0, 0, 0.2874], ["Ta", "6c", 0, 0, 0.4306], ["Mo", "3a", 0, 0, 0]], "relaxed_in": "r²SCAN", "starting_structure": "a calculated one from the Alexandria database"}, "ground_state": {"method": "r²SCAN", "program": "dft", "energy_above_hull_meV_per_atom": 29, "magnetic_order": "none"}, "notes_on_the_results": {"notes": ["The gradients are for atoms at rest. Vzz is the tensor's principal value of largest size, in 10²¹ V/m², and η its asymmetry. C_Q is the size of eQVzz/h, for ⁹⁵Mo, which has spin 5/2 and Q = −22 mb (Stone, IAEA, INDC(NDS)-0833, 2021). A site's number counts its element's sites in the structure's order. None is given as a value, since a gradient at Mo didn't settle.", "The gradient at Mo didn't settle, since its Vzz of about −0.12 changes by 0.09 on a coarser mesh of k-points.", "Vzz at other sites: Ta1 +0.17, Ta2 +1.99, Ta3 +0.20. Vzz at Ta1 and Ta3 is unsure, since it changes much with the k-points.", "At another element's site that isn't called unsure, a coarser mesh of k-points may change the gradient by up to a quarter, or by 0.04 × 10²¹ V/m² where it is small.", "The remaining notes are on the crystal's structure and ground state.", "Another structure of this formula, one from Alexandria in space group C2/m, lies 20 meV per atom below the crystal."]}, "run_times": {"this_property": ["r²SCAN single point with electric field gradients (7 atoms, 4,000 k-points): 9 s on 16 vCPUs (AMD EPYC).", "r²SCAN single point with electric field gradients (7 atoms, 1,568 k-points): 13 s on 4 vCPUs (AMD EPYC).", "Together these used 3.3 vCPU-minutes."]}}